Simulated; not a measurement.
{"formula": "LiTlNpCl6", "space_group": "P-31c", "property": "Mössbauer parameters", "of": {"nucleus": "237Np"}, "method": {"name": "r²SCAN", "program": "dft", "known_error": "In our tests its isomer shifts missed 6 measured ones by 6 mm/s on average, of a range of 92."}, "notes": ["The parameters are for atoms at rest. They are calculated with harder PAW data than usual. Velocities are for the γ ray of 59.54 keV. They are calculated without the U, on the structure and in the magnetic order that r²SCAN+U gave. The coupling is eQVzz, for the ground level's tabulated quadrupole moment Q of +3886 mb (Stone, IAEA, INDC(NDS)-0833, 2021).", "The isomer shift is against NpAl₂, from the density at the nucleus by a straight line that is fitted to the measured shifts of 6 sites. So few sites, of which only one is in a metal, make the known error itself unsure. The one of Np(VI) was missed by 16 mm/s when it was left out of the fit. We haven't compared this nucleus's calculated couplings with measured ones.", "Spin–orbit coupling is left out, which can move the gradients at and beside Tl and Np. In our tests it moved some heavy elements' by next to nothing, and Bi's in Bi₂Se₃ by over half.", "The gradients are those of the magnetic state, whose order, uneven filling of the orbitals or slight distortion can give a site a gradient or an asymmetry that the structure's symmetry forbids.", "The remaining notes are on the crystal's structure and ground state.", "The ground state's moments on neptunium are the spins alone, without the orbital moments that spin–orbit coupling brings. The real moments on neptunium, and their order, may be quite different, or they may vanish.", "With spin–orbit coupling a gap in r²SCAN+U is usually too narrow, so it needn't be nearer the real one than the gap without.", "r²SCAN+U can choose the wrong magnetic order, or give one to a crystal that really has none."], "caution": "The crystal's structure or ground state is in some doubt; see the notes after the results.", "structure": {"cell": {"a": 6.742, "c": 14.094}, "sites": [["Li", "2c", "1/3", "2/3", 0.25], ["Tl", "2b", 0, 0, 0], ["Np", "2d", "2/3", "1/3", 0.25], ["Cl", "12i", -0.0027, 0.3649, 0.6448]], "relaxed_in": "r²SCAN+U (U = 1 eV on Np)", "starting_structure": "a calculated one from the Alexandria database"}, "values": {"sites": {"Np": {"isomer_shift_mm_per_s": -5, "quadrupole_coupling_mm_per_s": null}}}, "ground_state": {"method": "r²SCAN+U", "program": "dft", "energy_above_hull_meV_per_atom": 1, "magnetic_order": "ferromagnetic", "kind_of_order_is_decided_in_this_method": false}, "notes_on_the_results": {"notes": ["At Np the calculation gives a quadrupole coupling eQVzz of +4.78 mm/s, from Vzz = +2.45 along c and η = 0, with Vzz in 10²¹ V/m².", "No quadrupole coupling is given as a value, since the f shell may be partly filled, and this calculation can't be relied on for which of its orbitals are filled.", "No hyperfine field is given, since at Np it usually comes mostly from the 5f electrons' orbital moment, which needs spin–orbit coupling.", "The remaining notes are on the crystal's structure and ground state.", "The magnetic order is undecided, since the lowest states are too close to rank with confidence.", "The gap depends on the order: in r²SCAN+U and on the same k-points, another state, with opposed spins and no net moment, has a gap that is 0.06 eV wider.", "The electrons with a U may settle in several states, and this is the lowest that a search found in this cell."]}, "run_times": {"this_property": ["r²SCAN single point (18 atoms, 32 k-points, spin-polarised): 77 s on 4 vCPUs (Intel Xeon).", "r²SCAN single point (18 atoms, 75 k-points, spin-polarised): 17 s on 16 vCPUs (AMD EPYC).", "r²SCAN single point with electric field gradients (18 atoms, 75 k-points, spin-polarised, 800 eV cutoff): 1.7 min on 16 vCPUs (Intel Xeon).", "Together these used 36 vCPU-minutes."]}}